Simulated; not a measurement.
{"formula": "K2InVCl6", "space_group": "P-1", "property": "electric field gradients and quadrupole couplings", "method": {"name": "r²SCAN+U+rVV10 (U = 1 eV on V)", "program": "dft", "known_error": "In our tests on 74 crystals, none a known magnet or with a U, 83 quadrupole couplings lay typically 10% from the measured ones, but small ones can be far off, and in four salts with nearly degenerate d orbitals Fe's Mössbauer splittings were mostly 1.6 to 3 times too large."}, "notes": ["The gradients are for atoms at rest. Vzz is the tensor's principal value of largest size. A coupling is the size of eQVzz/h, for the isotope's tabulated quadrupole moment Q (Stone, IAEA, INDC(NDS)-0833, 2021). A site's number counts its element's sites in the structure's order.", "Spin–orbit coupling is left out, which can move the gradients at and beside In. In our tests it moved some heavy elements' by next to nothing, and Bi's in Bi₂Se₃ by over half.", "The gradients are those of the magnetic state, whose order, uneven filling of the orbitals or slight distortion can give a site a gradient or an asymmetry that the structure's symmetry forbids. Where it makes a site's atoms differ, the largest is given. An NQR line leaves out the hyperfine field of that order, which would split it.", "The remaining notes are on the crystal's structure and ground state.", "In our tests on five chlorides and bromides, the gap in r²SCAN with a U was up to 1.5 eV too narrow.", "r²SCAN+U+rVV10 can choose the wrong magnetic order, or give one to a crystal that really has none.", "With a U, an order of the d orbitals can distort a crystal far more than it really does."], "caution": "Some of these results are doubtful; see the notes after them.", "values": {"sites": {"K": {"Vzz_1e21_V_per_m2": 0.71, "asymmetry": 0.78, "isotope": "39K", "quadrupole_coupling_size_MHz": 1.03, "highest_NQR_line_MHz": 0.566}, "In": {"Vzz_1e21_V_per_m2": 2.66, "asymmetry": 0.91, "isotope": "115In", "quadrupole_coupling_size_MHz": 49.7, "highest_NQR_line_MHz": 7.7}, "V": {"Vzz_1e21_V_per_m2": -8.58, "asymmetry": 0.3, "isotope": "51V", "quadrupole_coupling_size_MHz": 10.8, "highest_NQR_line_MHz": 2.29}, "Cl1": {"Vzz_1e21_V_per_m2": 8.97, "asymmetry": 0.14, "Vzz_axis": "towards a neighbouring V", "isotope": "35Cl", "quadrupole_coupling_size_MHz": 17.7, "highest_NQR_line_MHz": 8.89}, "Cl2": {"Vzz_1e21_V_per_m2": 8.95, "asymmetry": 0.33, "Vzz_axis": "towards a neighbouring V", "isotope": "35Cl", "quadrupole_coupling_size_MHz": 17.7, "highest_NQR_line_MHz": 9.0}, "Cl3": {"Vzz_1e21_V_per_m2": 9.86, "asymmetry": 0.11, "Vzz_axis": "towards a neighbouring V", "isotope": "35Cl", "quadrupole_coupling_size_MHz": 19.5, "highest_NQR_line_MHz": 9.76}}}, "structure": {"cell": {"a": 6.776, "b": 7.091, "c": 7.508, "alpha": 93.6, "beta": 116.08, "gamma": 115.76}, "sites": [["K", "2i", 0.4639, 0.224, 0.7266], ["In", "1a", 0, 0, 0], ["V", "1g", 0, 0.5, 0.5], ["Cl", "2i", 0.072, 0.7942, 0.3408], ["Cl", "2i", 0.1725, 0.3682, 0.3478], ["Cl", "2i", 0.4183, 0.7354, 0.8075]], "relaxed_in": "r²SCAN+U+rVV10 (U = 1 eV on V)", "starting_structure": "a calculated one from the Alexandria database"}, "ground_state": {"method": "r²SCAN+U+rVV10", "program": "dft", "energy_above_hull_meV_per_atom": 113, "magnetic_order": "antiferromagnetic"}, "notes_on_the_results": {"notes": ["By Löwdin's projections, Cl1's p orbital along the axis of Vzz holds 1.74 electrons, and the two across it 1.93 each on average; Cl2's p orbital along the axis of Vzz holds 1.72 electrons, and the two across it 1.90 each on average; Cl3's p orbital along the axis of Vzz holds 1.73 electrons, and the two across it 1.92 each on average. These counts move charge from anions to cations, so they compare only between sites with like neighbours, and to about 0.03 electron. In our tests an imbalance of under 0.2 electron followed the gradient poorly.", "Where the asymmetry is near 1, Vzz's sign and axis say little.", "The remaining notes are on the crystal's structure and ground state.", "The crystal's relaxation began in space group R-3 with 10 atoms in the primitive cell, and didn't keep that symmetry.", "The electrons with a U may settle in several states, and this is the lowest that a search found in this cell."]}, "run_times": {"this_property": ["r²SCAN+U+rVV10 single point with electric field gradients (20 atoms, 72 k-points, spin-polarised): 64 s on 16 vCPUs (Intel Xeon).", "r²SCAN+U+rVV10 single point (20 atoms, 72 k-points, spin-polarised): 1.9 min on 16 vCPUs (Intel Xeon).", "Together these used 48 vCPU-minutes."]}}